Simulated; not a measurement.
{"formula": "Ca2CuO2Br", "space_group": "R-3m", "property": "Bader charges", "method": {"name": "r²SCAN, with Bader's analysis of the density", "program": "our DFT code", "known_error": "In our tests on over 100 crystals, our DFT code's and VASP's mean charges of an element differed by 0.01 e in the median, and by about 0.3 e at most, in perchlorates, where our DFT code's match a calculation with all the electrons."}, "notes": ["A Bader charge is not an oxidation state: in a salt it's usually smaller, and in an alloy it also counts how the atoms share the space.", "Our own script averages the atoms' charges, and gives any maximum of the density on a bond between two like atoms of a non-metal or metalloid to those atoms.", "The remaining notes are on the crystal's structure and ground state.", "r²SCAN binds monovalent Cu in oxides too weakly against divalent Cu and the metal, by about 0.1 eV for each Cu atom in our test against measurement. So it makes Cu₂O unstable against CuO and Cu, though the real one is stable.", "r²SCAN puts Cu's and Ag's filled d levels too high, so such a compound's gap is typically 0.8 to 1.5 eV too narrow, and can close."], "values": {"mean_charges_e": {"Ca": 1.56, "Cu": 0.45, "O": -1.38, "Br": -0.81}, "mean_basin_volumes_Å3": {"Ca": 13.0, "Cu": 21.5, "O": 16.6, "Br": 33.1}}, "structure": {"cell": {"a": 3.772, "c": 27.732}, "sites": [["Ca", "6c", 0, 0, 0.2463], ["Cu", "3a", 0, 0, 0], ["O", "6c", 0, 0, 0.065], ["Br", "3b", 0, 0, 0.5]], "relaxed_in": "r²SCAN", "starting_structure": "a calculated one, made by putting other elements into a structure from the Materials Project or the Crystallography Open Database and relaxing it with the learned potential PET-OMat"}, "ground_state": {"method": "r²SCAN", "program": "our DFT code", "energy_above_hull_meV_per_atom": 18, "magnetic_order": "none"}, "run_times": {"this_property": ["Our DFT code, r²SCAN single point with Bader charges (6 atoms, 432 k-points): 12 s on 4 vCPUs (Intel Xeon)."]}}